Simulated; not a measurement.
{"film": "amorphous TeO₂", "guest": "Ta", "charge": "0", "method": "Plane-wave PAW DFT in our DFT code, at Γ, in fixed periodic cells with one added atom of the guest. Many starts were proposed by a learned potential, and r²SCAN found every structure here, with a cutoff of 330 eV, coarse grids and a held total spin. Energies are single points at those structures, with a free spin and the program's search for lower electronic states, in r²SCAN, r²SCAN+rVV10 and PBEsol at 570 eV, and in HSE06 and DD-PBE0 at 510 eV. (The cutoffs are smooth, and the program's warnings quote their upper ends, 10% higher.) Another method may prefer another site, spin or path than r²SCAN's. DD-PBE0 is PBE0 with 1/ε∞ of exact exchange, here 0.22. A full shell with a wide gap was tested for a magnetic state only in r²SCAN. There is no spin–orbit coupling, and no thermal or zero-point term. A cell's highest filled and lowest empty Kohn–Sham levels are given where they lie at the guest, shifted for its images, which can put them outside the gap.", "cells": "The film is modelled by 6 periodic cells, with no surface, which were chosen from 8 for a low energy and a wide gap. First the learned potential PET-MAD-S 1.6 quenched them from the melt at a median rate of about 50 K/ps, with springs to keep hot anions from pairing. r²SCAN, in an earlier build of our DFT code, then aged each by keeping whichever of over 100 local disturbances lowered it, and r²SCAN+rVV10 relaxed it to zero stress. This record uses 2 of them.", "check_against_measurements": "This film and charge haven't been checked. In the method's main check, which it missed, singly charged ions' barriers in SiO₂ and As₂Se₃ were about a quarter too low. Six looser comparisons were from 56% too low to 31% too high, and four disputed or doubtful measurements were missed by factors of 2 to 9.", "known_errors": "Cells' barriers scatter by a median 21% of their mean. A missed chain leaves a barrier too high, and a missed site too low. Searched twice as hard from another seed, 11 barriers under 2.8 eV moved by a mean of 7% (37% at worst). Higher ones are usually too high: 11 moved by a mean of 12% (39% at worst), mostly downwards. The RPA, at r²SCAN's structures, differed from 113 full shells' barriers by a mean of 4%, and VASP's r²SCAN from 14 barriers by 1%. In cells four times as large, 9 barriers at charge +1 moved by a mean of 1.4%, and 3 other saddles weren't found again. Real films have rarer and deeper traps, and other defects, than a few small cells do.", "film_alone": {"atoms_in_a_cell": {"O": 68, "Te": 34}, "density_g_per_cm3": 5.61, "r²SCAN_permittivity_at_Γ_as_a_median_of_three_cells": {"static": 24.56, "optical": 4.49}, "gap_at_Γ_eV": {"r²SCAN": 3.12, "r²SCAN+rVV10": 3.09, "PBEsol": 2.74, "HSE06": 3.91, "DD-PBE0": 4.42}}, "definitions": "A cell's barrier is the highest top on the lowest chain of hops found that takes the guest from its lowest site to a site at least 10 Å away, and counts from the lowest site. The search, in r²SCAN, pulled the guest from the low sites in many directions, ran elastic bands between some of them, converged the saddles that mattered, and relaxed to both sides of each. The other methods were run only at the first site and r²SCAN's one or two highest tops, so they can miss their own highest. It's that atom's own barrier, with no field and no other defect. The charge is the whole cell's, and the barrier has no correction for its images. The film's strain energy is that of its atoms as they stand, with the guest taken away, over the untouched film. Its lasting change compares the last site with the first, each emptied and relaxed. Two of the film's atoms count as bonded up to 0.33 Å over their covalent radii's sum, unless both are Si, Ge, B or P and they share two or more N, O or C neighbours. A bond is listed as broken or made only if their distance also changes by over 0.5 Å, and a metal's contacts with metals, Si or Ge aren't listed.", "mean_barrier_eV": {"r²SCAN": 4.65, "r²SCAN+rVV10": 4.64, "PBEsol": 4.03, "HSE06": 4.76, "DD-PBE0": 4.69}, "methods_spread_percent_of_r²SCAN's": 16, "methods_agree_on_the_cells'_order": true, "rates": {"about": "log₁₀ of the rate a second of such a move, from each method's mean barrier, with an assumed prefactor of 10¹³ a second, no field, and the film and the charge unchanged. An error of 0.2 eV is 1.5 powers of ten at 400 °C.", "100 °C": {"r²SCAN": -49.8, "r²SCAN+rVV10": -49.7, "PBEsol": -41.4, "HSE06": -51.3, "DD-PBE0": -50.3, "r²SCAN's_slowest_and_fastest_cells": [-69.2, -30.5]}, "400 °C": {"r²SCAN": -21.8, "r²SCAN+rVV10": -21.7, "PBEsol": -17.2, "HSE06": -22.6, "DD-PBE0": -22.1, "r²SCAN's_slowest_and_fastest_cells": [-32.6, -11.1]}}, "by_cell": {"cell 1": {"search": "575 pulls (236 of them drawing together atoms of the film that had lost a bond) and 22 bands met 433 sites and 30 converged saddles, in 38,408 force calls, of which the last 5,116 gained little or nothing.", "barrier_eV": {"r²SCAN": 3.22, "r²SCAN+rVV10": 3.21, "PBEsol": 2.74, "HSE06": 3.42, "DD-PBE0": 3.35}, "r²SCAN": {"lowest_site": {"film's_bonds_changed": {"broken": {"Te–O": 26}, "made": {"Te–O": 23, "Te–Te": 2}}, "neighbours_Å": "O 1.87, O 1.93, O 1.96, O 1.99, O 2.06, O 2.11", "guest's_Bader_charge_e": 3.0, "cell's_moment_μB": 1.0, "guest's_Hirshfeld_moment_μB": 0.01, "film's_strain_energy_eV": 13.18, "atoms_within_3.6_Å_of_the_guest_xyz": "O -0.71 1.69 0.37; O -0.13 0.00 -1.93; O 0.23 -0.94 1.71; O 1.76 0.90 0.22; O -1.95 -0.64 0.16; O 0.47 -1.99 -0.50; Te 0.00 -2.85 1.11; O 1.14 2.81 -1.71; Te 2.18 2.74 -0.09"}, "highest_top": {"distance_from_the_lowest_site_Å": 7.7, "film's_bonds_changed_since_then": {"broken": {"Te–O": 28, "Te–Te": 1}, "made": {"Te–O": 29}}, "neighbours_Å": "O 1.89, O 1.96, O 1.97, O 1.98, O 1.99, O 2.61, O 2.83", "guest's_Bader_charge_e": 3.0, "cell's_moment_μB": 1.0, "film's_strain_energy_eV": 15.79, "atoms_within_3.6_Å_of_the_guest_xyz": "O 1.53 0.46 1.01; O -1.61 0.85 -0.72; O -0.08 -1.94 -0.28; O -1.37 -0.39 1.38; O 1.15 -0.19 -1.61; O 0.81 2.27 -1.02; O -0.41 2.21 1.72; O 0.50 -1.69 2.39; Te -3.10 0.17 0.36; Te 2.81 0.72 -1.42; O -3.03 -1.40 -0.68"}, "hops": [{"top_eV": 2.6, "neighbours_at_the_top_Å": "O 1.94, O 1.96, O 1.98, O 1.98, O 2.07, O 2.10", "next_site_eV": 0.27, "neighbours_there_Å": "O 1.87, O 1.90, O 1.98, O 2.01, O 2.01, O 2.27", "guest_moves_Å": 3.0, "film's_largest_move_Å": 5.1, "lesser_sites_passed": 11}, {"top_eV": 2.01, "top_is": "the highest point of a pull or a band, as no saddle converged", "neighbours_at_the_top_Å": "O 1.82, O 1.83, O 1.97, O 2.01, O 2.12, O 2.79", "next_site_eV": 0.3, "neighbours_there_Å": "O 1.89, O 1.92, O 1.96, O 1.96, O 2.07, O 2.13", "guest_moves_Å": 0.1, "film's_largest_move_Å": 1.4}, {"top_eV": 1.48, "top_is": "the highest point of a pull or a band, as no saddle converged", "neighbours_at_the_top_Å": "O 1.90, O 1.91, O 1.95, O 1.98, O 2.16, O 2.23", "next_site_eV": 0.27, "neighbours_there_Å": "O 1.90, O 1.95, O 1.96, O 1.98, O 2.06, O 2.06", "guest_moves_Å": 0.1, "film's_largest_move_Å": 0.2}, {"top_eV": 3.05, "neighbours_at_the_top_Å": "O 1.82, O 1.86, O 1.90, O 1.94, O 2.18", "next_site_eV": 1.41, "neighbours_there_Å": "O 1.88, O 1.89, O 2.00, O 2.00, O 2.06, O 2.10", "guest_moves_Å": 4.4, "film's_largest_move_Å": 3.6, "lesser_sites_passed": 6}, {"top_eV": 3.22, "neighbours_at_the_top_Å": "O 1.89, O 1.96, O 1.97, O 1.98, O 1.99, O 2.61, O 2.83", "next_site_eV": 1.95, "neighbours_there_Å": "O 1.88, O 1.95, O 1.97, O 2.02, O 2.02, O 2.18", "guest_moves_Å": 1.9, "film's_largest_move_Å": 1.8, "lesser_sites_passed": 2}, {"top_eV": 3.16, "neighbours_at_the_top_Å": "O 1.90, O 1.94, O 1.95, O 2.01, O 2.10, O 2.18, O 2.90", "next_site_eV": 1.37, "neighbours_there_Å": "O 1.78, O 1.87, O 1.97, O 1.99, O 2.10", "guest_moves_Å": 3.9, "film's_largest_move_Å": 2.6, "lesser_sites_passed": 7}], "film's_bonds_changed_at_the_end": {"broken": {"Te–O": 34, "Te–Te": 2}, "made": {"Te–O": 34}}, "lasting_change_in_the_film_eV": 0.22}}, "cell 2": {"search": "450 pulls (188 of them drawing together atoms of the film that had lost a bond) and 8 bands met 410 sites and 7 converged saddles, in 34,012 force calls, of which the last 15,195 gained little or nothing.", "barrier_eV": {"r²SCAN": 6.09, "r²SCAN+rVV10": 6.07, "PBEsol": 5.31, "HSE06": 6.09, "DD-PBE0": 6.03}, "r²SCAN": {"lowest_site": {"film's_bonds_changed": {"broken": {"Te–O": 7}, "made": {"Te–O": 3, "Te–Te": 1}}, "neighbours_Å": "O 1.92, O 1.97, O 1.97, O 2.00, O 2.04, O 2.06", "guest's_Bader_charge_e": 3.01, "cell's_moment_μB": 1.0, "film's_strain_energy_eV": 13.45, "atoms_within_3.6_Å_of_the_guest_xyz": "O -0.31 0.21 -1.88; O 0.24 1.90 0.44; O -0.37 -1.91 0.29; O -1.95 0.34 0.28; O 1.37 -0.29 1.48; O 1.79 -0.46 -0.91; Te 1.53 -0.56 -2.79; Te 3.20 -0.73 1.12; Te -0.05 -2.91 1.91; O -1.69 -1.73 2.57; O 0.45 -2.14 -2.77"}, "highest_top": {"distance_from_the_lowest_site_Å": 4.1, "film's_bonds_changed_since_then": {"broken": {"Te–O": 22, "Te–Te": 1}, "made": {"Te–O": 19, "Te–Te": 1}}, "neighbours_Å": "O 1.81, O 1.90, O 1.95, O 1.97, O 2.12, Te 3.25", "guest's_Bader_charge_e": 2.86, "cell's_moment_μB": 1.0, "film's_strain_energy_eV": 16.86, "atoms_within_3.6_Å_of_the_guest_xyz": "O 0.34 0.49 -1.71; O -0.90 1.48 0.79; O 1.84 0.23 0.59; O -1.58 -1.16 -0.20; O 0.08 -0.82 1.95; Te 1.60 0.15 2.60; Te 1.30 -2.62 -1.43; Te -1.97 1.04 2.43"}, "hops": [{"top_eV": 5.41, "top_is": "the highest point of a pull or a band, as no saddle converged", "neighbours_at_the_top_Å": "O 1.81, O 1.86, O 2.03, O 2.07, Te 2.61, O 2.67", "next_site_eV": 1.89, "neighbours_there_Å": "O 1.87, O 1.95, O 1.97, O 1.99, O 2.06, O 2.15", "guest_moves_Å": 2.1, "film's_largest_move_Å": 3.3, "lesser_sites_passed": 7}, {"top_eV": 6.09, "top_is": "the highest point of a pull or a band, as no saddle converged", "neighbours_at_the_top_Å": "O 1.81, O 1.90, O 1.95, O 1.97, O 2.12, Te 3.25", "next_site_eV": 0.77, "neighbours_there_Å": "O 1.82, O 1.89, O 1.92, O 2.00, O 2.07", "guest_moves_Å": 3.0, "film's_largest_move_Å": 3.5, "lesser_sites_passed": 5}, {"top_eV": 5.43, "top_is": "the highest point of a pull or a band, as no saddle converged", "neighbours_at_the_top_Å": "O 1.81, O 1.88, O 1.92, O 2.04, O 2.15", "next_site_eV": 1.46, "neighbours_there_Å": "O 1.94, O 1.94, O 1.95, O 2.03, O 2.04, O 2.04", "guest_moves_Å": 6.0, "film's_largest_move_Å": 4.1, "lesser_sites_passed": 3}, {"top_eV": 4.64, "top_is": "the highest point of a pull or a band, as no saddle converged", "neighbours_at_the_top_Å": "O 1.79, O 1.85, O 1.91, O 1.93, O 2.73", "next_site_eV": 1.61, "neighbours_there_Å": "O 1.92, O 1.94, O 1.96, O 1.98, O 2.08, O 2.21, O 2.68", "guest_moves_Å": 2.4, "film's_largest_move_Å": 1.4}, {"top_eV": 5.3, "top_is": "the highest point of a pull or a band, as no saddle converged", "neighbours_at_the_top_Å": "O 1.84, O 1.93, O 1.96, O 1.96, O 2.02, O 2.32", "next_site_eV": 0.63, "neighbours_there_Å": "O 1.82, O 1.93, O 1.96, O 2.05, O 2.07, O 2.22", "guest_moves_Å": 0.1, "film's_largest_move_Å": 2.7}, {"top_eV": 4.06, "neighbours_at_the_top_Å": "O 1.80, O 1.84, O 2.01, O 2.02, O 2.04", "next_site_eV": 3.8, "neighbours_there_Å": "O 1.77, O 1.93, O 2.00, O 2.01, O 2.09, O 2.32", "guest_moves_Å": 4.8, "film's_largest_move_Å": 3.0, "lesser_sites_passed": 9}], "film's_bonds_changed_at_the_end": {"broken": {"Te–O": 52, "Te–Te": 1}, "made": {"Te–O": 47, "Te–Te": 2}}, "lasting_change_in_the_film_eV": 0.0}}}, "doubts": ["Some of these results are doubtful; see the notes after them."], "notes_on_the_results": {"doubts": ["At the lowest site in cell 1, in r²SCAN, r²SCAN+rVV10 and PBEsol, a hole lies in the film, or in a new bond between its anions.", "At the lowest site in cell 1, in HSE06 and DD-PBE0, much of the spin lies in the film, away from the guest.", "At the highest top in cell 1, in PBEsol, a hole lies in the film, or in a new bond between its anions.", "At the highest top in cell 1, in r²SCAN, r²SCAN+rVV10, HSE06 and DD-PBE0, much of the spin lies in the film, away from the guest.", "In cell 1 the guest leaves the film damaged, so a lower way probably exists, which may be a collective one.", "At the lowest site in cell 2, in r²SCAN, r²SCAN+rVV10, PBEsol, HSE06 and DD-PBE0, much of the spin lies in the film, away from the guest.", "At the highest top in cell 2, in r²SCAN, r²SCAN+rVV10 and PBEsol, an electron lies in the film, away from the guest.", "At the highest top in cell 2, in HSE06 and DD-PBE0, much of the spin lies in the film, away from the guest.", "The highest top in cell 2 is the highest point of a pull or a band, as no saddle converged, so it's rough.", "In cell 2 the guest leaves the film damaged, so a lower way probably exists, which may be a collective one."]}, "run_times": ["further relaxations at one charge, in r²SCAN at the searches' cutoff, in our DFT code, 2 runs (103 atoms): 236 to 281 s each on one H100.", "a stretch of the search for hops, in r²SCAN at the searches' cutoff, in our DFT code, 7 runs (103 atoms): 852 to 4,241 s each on one H100.", "searches for saddles and their ends with a learned potential, and not DFT, 4 runs (103 atoms): 928 to 1,013 s each on one shared H100.", "bands that could complete a lower chain, in r²SCAN at the searches' cutoff, in our DFT code (103 atoms): 86 s on one H100.", "single points in r²SCAN, with the search for lower states, in our DFT code, 8 runs (102 to 103 atoms): 220 to 3,420 s each on 8 vCPUs (AMD EPYC 9755).", "single points in r²SCAN, then r²SCAN+rVV10, then PBEsol, with the search for lower states, in our DFT code, 5 runs (103 atoms): 330 to 524 s each on 8 vCPUs (AMD EPYC 9755).", "single points in HSE06, then DD-PBE0, with the search for lower states, in our DFT code, 5 runs (103 atoms): 30 to 51 s each on one H100.", "relaxations of the film with the guest taken out, in r²SCAN at the searches' cutoff, in our DFT code, 2 runs (102 atoms): 1,273 to 1,462 s each on 4 vCPUs (AMD EPYC 9755)."]}